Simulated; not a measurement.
{"material": "amorphous Ge₃₅Sb₃₂Te₃₃", "family": "selector and phase-change alloys", "design": {"base": "Ge", "second": "Te", "second_percent": 33, "third": "Sb", "third_percent": 32, "fourth": null, "fourth_percent": 0}, "nominal_atomic_percent": {"Ge": 35.0, "Sb": 32.0, "Te": 33.0}, "method": "One cell of this glass, which learned potentials quenched from the melt and DFT then relaxed. One cell's values scatter about the glass's. The melts were cooled under a load, which was chosen to bring six trial glasses near their measured densities. So fast a quench leaves more disorder than a real glass has, and the composition may really crystallise or unmix. VASP then calculated the cells in r²SCAN+rVV10 at one k-point, without spin. A cell counts as relaxed if no force is over 0.15 eV/Å. A learned potential proposes how the ions follow a strain or a field, and directions in which it slides are pinned. That can leave one cell's modulus a fifth too high. The moduli are Voigt's averages, an upper bound. Neighbours are counted within 0.4 Å of the sum of their covalent radii but not across four-membered rings, and their means are over the atoms. The mean bond length averages each kind of bond's median. The formation energy is from the elements' crystals and molecules, whose runs had their own cutoff and k-meshes, with no correction. The electrons' responses are plain r²SCAN's. The spectrum is of independent electrons on a finer mesh, with the empty bands raised by HSE06's shift. Tauc's line is fitted where α is 100,000 to 400,000 per cm. The index is at 1550 nm, from that spectrum alone. The index leaves out the defects' absorption, below the Tauc gap or under 0.25 eV in r²SCAN. A nearly gapless cell's index can be a fifth from the others'.", "check_against_measurements": {"summary": "Against measurements on chalcogenide films and glasses, this method's mean error, and its root-mean-square error in a change, were: density 3% low and 4% (32 cases, and 1 with no value); Young's modulus 14% low and 20% (32 cases); index 7% high and 11% (18 cases); dielectric constant κ 4% high and 24% (8 cases, and 2 with no value); Tauc gap 22% low and 29% (27 cases). Over amorphous materials of all sorts, they were 1% high and 2% for 50 bond lengths, and 1% high and 13% for 53 coordination numbers. Between like materials the Tauc gap did no better than predicting no change. There were too few cases to judge dielectric constant κ. No formation energy or thermal conductivity was compared.", "properties": {"density": {"bar": "met", "least_change_taken_as_resolved": "10%"}, "Young's modulus": {"bar": "missed, with an error in a change of 20%, against a bar of 13% and 44% for predicting no change", "least_change_taken_as_resolved": "22%"}, "refractive index": {"bar": "missed, with an error in a change of 11%, against a bar of 3.5% and 22% for predicting no change", "least_change_taken_as_resolved": "13%"}, "mean bond length": {"bar": "missed, with an error in a change of 2.7% among films, against a bar of 2% and 22% for predicting no change", "least_change_taken_as_resolved": "4%"}, "mean coordination number": {"bar": "missed, with an error in a change of 13% (15% among films), against a bar of 10% and 69% for predicting no change", "least_change_taken_as_resolved": "17%"}}, "failed": {"Tauc gap, between like materials": "an error in a change of 29%, against a bar of 9% and 24% for predicting no change"}}, "atoms_in_the_cell": {"Ge": 35, "Sb": 32, "Te": 33}, "density_g_per_cm3": 5.716, "youngs_modulus_gpa": 34.403, "mean_coordination": 3.14, "mean_bond_length_angstrom": 2.728, "formation_energy_ev_per_atom": 0.086, "refractive_index": 5.423, "bulk_modulus_gpa": 24.073, "shear_modulus_gpa": 13.633, "hse06_gap_between_levels_at_gamma_ev": 0.548, "failures": ["It gave no response to a field. Its gap in r²SCAN is under 0.25 eV, which is too narrow for a finite field."], "structure_from_the_learned_potential": {"cubic_cell_side_angstrom": 14.464, "positions_angstrom": {"Ge": [[4.538, 10.317, 4.792], [10.18, 1.349, 9.376], [14.293, 13.15, 12.447], [1.012, 6.126, 3.972], [13.717, 8.242, 6.715], [6.124, 9.048, 1.29], [14.082, 0.407, 10.76], [13.558, 3.086, 6.801], [7.891, 6.762, 1.649], [6.59, 12.58, 2.495], [0.941, 6.593, 7.497], [4.439, 5.141, 4.682], [5.594, 2.54, 12.449], [13.359, 11.067, 6.919], [3.091, 7.575, 6.933], [10.789, 8.443, 9.151], [12.081, 14.263, 9.504], [0.952, 9.778, 12.383], [3.447, 1.435, 5.604], [0.277, 0.866, 7.069], [11.758, 5.393, 0.352], [2.397, 3.286, 1.928], [11.89, 6.828, 7.614], [13.06, 13.61, 7.393], [0.783, 4.653, 5.97], [13.048, 11.008, 12.02], [11.282, 10.74, 8.35], [2.626, 9.93, 7.498], [9.518, 13.426, 0.732], [2.22, 12.396, 9.744], [11.883, 13.025, 1.243], [3.042, 3.769, 6.178], [6.217, 12.931, 12.928], [9.501, 11.162, 6.651], [13.834, 14.128, 0.183]], "Sb": [[0.271, 10.578, 1.929], [0.43, 6.352, 10.111], [8.301, 13.948, 9.124], [9.481, 3.814, 0.445], [10.822, 12.165, 10.555], [6.242, 1.568, 8.562], [11.425, 2.732, 5.226], [6.947, 1.782, 0.249], [12.435, 12.28, 3.806], [3.29, 7.477, 4.254], [13.715, 2.326, 0.272], [4.372, 14.187, 7.377], [3.414, 4.174, 12.697], [6.677, 5.617, 5.949], [9.928, 3.349, 7.639], [9.955, 2.628, 11.785], [8.519, 0.079, 12.972], [9.485, 9.218, 13.195], [7.802, 10.489, 11.214], [8.141, 8.162, 9.53], [4.123, 3.982, 8.586], [7.318, 2.711, 6.1], [8.602, 13.67, 6.23], [11.328, 5.772, 3.655], [12.388, 4.447, 8.833], [5.168, 6.632, 8.304], [5.49, 6.911, 12.496], [11.354, 14.34, 5.548], [1.807, 3.786, 10.273], [1.877, 0.658, 9.244], [5.03, 3.914, 2.39], [1.366, 0.064, 4.721]], "Te": [[10.392, 10.408, 4.263], [5.115, 14.034, 0.726], [2.409, 1.93, 14.106], [2.303, 12.181, 12.403], [4.268, 10.785, 2.167], [4.88, 0.264, 11.341], [0.367, 2.312, 3.342], [13.313, 2.62, 11.875], [7.43, 9.648, 7.179], [1.376, 13.143, 1.493], [8.602, 0.099, 2.87], [1.975, 11.188, 5.325], [8.461, 4.44, 3.05], [7.108, 8.253, 3.739], [5.405, 9.737, 12.552], [5.737, 12.74, 5.264], [2.53, 8.055, 11.053], [0.427, 10.443, 9.035], [12.354, 10.624, 0.204], [11.94, 8.305, 11.528], [8.312, 6.604, 12.638], [13.505, 7.836, 4.068], [7.39, 3.743, 10.924], [11.164, 1.822, 1.472], [10.57, 7.597, 1.518], [1.647, 8.837, 0.245], [11.425, 5.421, 12.11], [5.469, 1.531, 3.951], [4.419, 11.146, 8.96], [8.242, 11.114, 0.83], [0.948, 5.41, 1.451], [4.69, 6.753, 0.741], [9.955, 6.786, 5.888]]}}, "structure_relaxed_by_dft": {"cubic_cell_side_angstrom": 14.571, "positions_angstrom": {"Ge": [[4.594, 10.334, 4.603], [10.278, 1.452, 9.463], [14.368, 13.28, 12.608], [1.072, 6.214, 4.053], [13.897, 8.318, 6.874], [6.226, 9.044, 1.308], [14.182, 0.443, 10.92], [13.694, 3.203, 6.908], [8.098, 6.761, 1.601], [6.723, 12.537, 2.658], [1.021, 6.625, 7.562], [4.521, 5.217, 4.75], [5.638, 2.554, 12.556], [13.423, 11.401, 6.877], [3.148, 7.675, 7.005], [10.904, 8.621, 9.165], [12.178, 14.443, 9.603], [0.828, 9.894, 12.413], [3.485, 1.432, 5.613], [0.313, 0.998, 7.199], [11.922, 5.348, 14.497], [2.432, 3.319, 2.028], [11.988, 6.928, 7.664], [13.162, 13.867, 7.453], [0.847, 4.714, 6.026], [13.048, 11.175, 12.045], [11.392, 10.903, 8.332], [2.674, 10.064, 7.46], [9.495, 13.449, 0.734], [2.066, 12.469, 9.834], [11.916, 13.146, 1.232], [3.084, 3.778, 6.177], [6.15, 13.012, 13.114], [9.538, 11.343, 6.71], [14.023, 14.166, 0.303]], "Sb": [[0.096, 10.545, 1.899], [0.497, 6.276, 10.17], [8.402, 14.136, 9.369], [9.712, 3.731, 0.399], [10.876, 12.304, 10.568], [6.206, 1.512, 8.675], [11.574, 2.852, 5.308], [6.971, 1.776, 0.259], [12.43, 12.315, 3.854], [3.368, 7.568, 4.309], [13.935, 2.28, 0.357], [4.301, 14.237, 7.414], [3.44, 4.193, 12.882], [6.736, 5.736, 6.08], [10.036, 3.451, 7.716], [9.939, 2.689, 11.866], [8.469, 14.548, 13.052], [9.611, 9.176, 13.283], [7.943, 10.546, 11.329], [8.26, 8.304, 9.547], [4.24, 3.991, 8.574], [7.342, 2.787, 6.239], [8.677, 13.901, 6.405], [11.586, 5.757, 3.653], [12.461, 4.579, 8.932], [5.188, 6.675, 8.411], [5.358, 6.955, 12.63], [11.425, 14.522, 5.542], [2.01, 3.772, 10.371], [1.88, 0.694, 9.39], [5.087, 4.011, 2.429], [1.302, 0.091, 4.838]], "Te": [[10.187, 10.646, 4.223], [5.231, 14.086, 0.91], [2.529, 1.896, 14.339], [2.244, 12.246, 12.512], [4.282, 10.769, 1.973], [4.795, 0.259, 11.536], [0.358, 2.359, 3.439], [13.324, 2.591, 12.117], [7.471, 9.842, 7.281], [1.454, 13.024, 1.562], [8.698, 14.561, 2.968], [2.055, 11.173, 5.193], [8.773, 4.469, 3.014], [7.275, 8.242, 3.713], [5.473, 9.84, 12.61], [5.809, 12.756, 5.344], [2.439, 8.148, 11.122], [0.412, 10.447, 8.893], [12.359, 10.718, 0.11], [12.094, 8.41, 11.513], [8.223, 6.653, 12.685], [13.655, 7.934, 4.205], [7.383, 3.78, 10.948], [11.354, 1.773, 1.536], [10.846, 7.479, 1.364], [1.345, 8.744, 0.111], [11.068, 5.438, 11.84], [5.619, 1.61, 4.087], [4.335, 11.288, 9.102], [8.387, 11.038, 0.823], [0.928, 5.436, 1.545], [4.72, 6.77, 0.827], [10.143, 6.799, 5.83]]}}, "run_times": ["melt and quench on a learned NEP in LAMMPS, and an anneal on PET-MAD-S 1.6, 6 runs (100 atoms): 1,016 to 1,062 s each on 4 vCPUs (AMD EPYC).", "r²SCAN+rVV10 relaxation in VASP, 6 runs (100 atoms): 402 to 2,094 s each on 16 vCPUs (AMD EPYC).", "r²SCAN response to a field in VASP, 2 runs (100 atoms): 2,212 to 3,080 s each on 16 vCPUs (AMD EPYC).", "r²SCAN+rVV10 force constants in VASP, 2 runs (100 atoms): 431 to 471 s each on 16 vCPUs (AMD EPYC).", "r²SCAN+rVV10 elastic constants in VASP, 6 runs (100 atoms): 649 to 1,046 s each on 16 vCPUs (AMD EPYC, Intel Xeon).", "HSE06 levels in VASP, 4 runs (100 atoms): 134 to 243 s each on 16 vCPUs (AMD EPYC).", "r²SCAN optical spectrum in VASP, 4 runs (100 atoms): 338 to 416 s each on 16 vCPUs (AMD EPYC, Intel Xeon).", "r²SCAN response to a field in VASP, with no result, 2 runs: 61 to 67 s each on 16 vCPUs (AMD EPYC, Intel Xeon)."]}